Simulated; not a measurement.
{"formula": "Zr3SiO8", "space_group": "I-42m", "property": "point defect", "of": {"defect": "Ni on Zr's site", "site": ["Zr", "4d", 0, 0.5, 0.25]}, "method": {"name": "r²SCAN supercell at one k-point, searched from several starting structures in PBEsol, relaxed in VASP, given its energies by single points in our DFT code, corrected for its size, and set against HSE06's band edges", "program": "VASP 6.6.1 for the supercells' structures, with our DFT code for their energies, our DFT code for the band edges and the permittivity, our DFT code for the search for higher spins, and pydefect 0.10.1 for the correction", "known_error": "Twenty-nine levels of Ti to Cu, nearly all in tetrahedral semiconductors, were 0.2 eV from measured ones on average, but both in gaps of over 3.5 eV were 0.8 too high; formation energies were 0.5 eV off for Schottky and Frenkel pairs, nearly all in halides, and a like calculation of neutral oxygen vacancies was 0.8 eV off. All those tests but the oxygen vacancies' had VASP's energies for the supercells, and not our DFT code's. For those energies the cells weren't relaxed again in our DFT code, which would usually change the energies only slightly. A capture's relaxation and emission peak are more sensitive to that."}, "notes": ["Where Ni has a partly filled d or f shell, its levels are less sure, since r²SCAN misplaces such a shell.", "The remaining notes are on the crystal's structure and ground state.", "The gap in r²SCAN is typically 20 to 30% too narrow, by our tests."], "caution": "Some of these results are doubtful; see the notes after them.", "structure": {"cell": {"a": 4.966, "c": 10.455}, "sites": [["Zr", "2a", 0, 0, 0], ["Zr", "4d", 0, 0.5, 0.25], ["Si", "2b", 0, 0, 0.5], ["O", "8i", 0.1893, 0.1893, 0.1613], ["O", "8i", 0.201, 0.201, 0.4161]], "relaxed_in": "r²SCAN", "starting_structure": "a calculated one from the Open Quantum Materials Database"}, "values": {"host_band_gap_eV": 5.66, "stable_charges": null, "transition_levels": [{"charges": "+2/+1", "above_valence_band_eV": null, "below_conduction_band_eV": null}, {"charges": "+1/0", "above_valence_band_eV": null, "below_conduction_band_eV": null}, {"charges": "0/-1", "above_valence_band_eV": null, "below_conduction_band_eV": null}, {"charges": "-1/-2", "above_valence_band_eV": 2.12, "below_conduction_band_eV": 3.53}, {"charges": "-2/-3", "above_valence_band_eV": 5.35, "below_conduction_band_eV": 0.3}], "formation_energy_with_fermi_level_at_valence_band_top_eV": {"+2": null, "+1": null, "0": null, "-1": 4.02, "-2": 6.14, "-3": 11.49}, "formation_energy_with_fermi_level_in_mid_gap_eV": 0.49, "growth_for_these_energies": {"favours_the_defect": "most", "chemical_potentials_from_elements_at_0_K_eV": {"Ni": -1.24, "Zr": -9.03}, "in_equilibrium_with": ["the phases into which the crystal would decompose, in its place", "O₂ gas at 1000 K and 1 bar", "solid ZrSiO₄ from the Materials Project", "solid NiO from the Materials Project"]}, "unpaired_electrons": {"+2": 2, "+1": 1, "0": 0, "-1": 3, "-2": 2, "-3": 1}, "capture_of_a_carrier": {"charge_before": -1, "captures": "electron", "zero_phonon_line_eV": 3.53, "relaxation_energy_eV": null, "mean_phonon_energy_meV": null, "huang_rhys_factor": null, "classical_barrier_to_nonradiative_capture_eV": null, "emission_peak_if_radiative_eV": null, "emission_width_at_300_K_eV": null}}, "ground_state": {"method": "r²SCAN", "program": "our DFT code", "energy_above_hull_meV_per_atom": 47, "magnetic_order": "none"}, "notes_on_the_results": {"notes": ["Charges from +2 to −4 were calculated, in a supercell of 96 atoms whose images lie 9.9 Å apart. There, at one mean-value k-point, away from Γ, VASP relaxed 34 defect structures with PBEsol, and then, with r²SCAN, the best at each charge that the defect held. A relaxation stops, often at its first step in the second functional, once it is predicted to gain under 4 meV more in the first or 8 meV in the second, and that gain is counted. One that runs out of steps may have up to 50 meV left. The size correction (after Kumagai and Oba) uses a static permittivity of 16 to 24 by axis. Of two sites it is on the one that is lowest at a charge of −2, by 0.19 eV in PBEsol. Its other charges were started only there, and on another site its levels may differ.", "Aligned by the mean electrostatic potential, HSE06's valence-band top lies 0.76 eV below r²SCAN's, and its conduction-band bottom 0.37 eV above r²SCAN's, whose gap is 4.53 eV with the supercell's settings. Unless it is said below, a deep level stays put while those edges move, so its depth changes by that edge's shift.", "The formation energies and levels are from single points in our DFT code with r²SCAN, at the same k-point, on the structures that VASP relaxed: the perfect cell's and the defect's at charges of +2, +1, 0, −1, −2, −3 and −4. The elements' energies are our DFT code's too, as the chemical potentials are. The structures, the spins, the orbitals that decide which states count and the relaxation that follows a capture are VASP's. So are r²SCAN's own gap and band edges above, and the energy by which the perfect crystal traps a carrier, which therefore compares only roughly with the energies here.", "At a charge of −2, with two unpaired electrons and 87% of the atoms' spin on one Ni, it has 6 O at 1.94 to 2.30 Å, where Zr had 6 O at 2.03 to 2.49 Å, and lies 0.4 Å off the site. At a charge of −3, with one unpaired electron and 83% of the atoms' spin on one Ni, it has 4 O at 1.88 to 2.10 Å, where Zr had 4 O at 2.03 Å (of which 2 O are now 2.72 Å away), and lies 1.0 Å off the site. At a charge of −1, with three unpaired electrons and 70% of the atoms' spin on one Ni, it has 4 O at 1.91 Å, where Zr had 4 O at 2.03 Å. At a charge of 0, it has 6 O at 1.85 to 2.01 Å, where Zr had 4 O at 2.03 Å, and lies 0.5 Å off the site. At a charge of +1, with one unpaired electron and 35% of the atoms' spin on two O, it has 6 O at 1.84 to 2.00 Å, where Zr had 4 O at 2.03 Å, and lies 0.5 Å off the site.", "These energies put the crystal 47 meV per atom above its competing phases of other formulas, so it is taken as level with them, which narrows the chemical potentials' range or fixes them.", "Where a closed shell's last filled and first empty orbitals lay close in energy and were at least partly localised, our DFT code relaxed it in r²SCAN both without spin and as a triplet. For the charge of −4, where they lay 0.36 eV apart, the triplet was then relaxed in VASP too, and there it puts an electron into the conduction band, and so isn't counted as a state of the defect; its total energy is 0.33 eV lower than the closed shell's. With the true, wider gap the defect might hold such a triplet, so the spin at −4 is unsure in r²SCAN. No state with opposed spins and no net moment was sought.", "For the charge of −4 the higher spin is passed over only for how its spread carriers are counted. With the true, wider gap the defect might hold them otherwise than in r²SCAN, and that spin might then be the lower. So the energy at a charge of −4 turns on that, and isn't settled.", "At a charge of −1 the defect can capture an electron from the conduction-band bottom, which frees 3.53 eV. The energy that the atoms then give to phonons is too sensitive to the small forces that were left on the initial structure, so it isn't given, and nor is what follows from it. Any error in HSE06's gap passes into these energies. Transitions within Ni's own d or f shells weren't calculated. The electron is taken from its band's edge, though by this method it first traps itself in this crystal, by 0.57 eV, which would lower the zero-phonon line by as much.", "This method gives each carrier all of its band edge's move from r²SCAN to HSE06, or none of it, though a carrier may really take a part. Carriers that several atoms near the defect share are given none, which may leave the calculated state too low at a charge of +2, +1, 0 and −1. So the energy at a charge of +2, +1 or 0 turns on that, and isn't settled. That leaves the list of stable charges and the levels (+2/+1), (+1/0) and (0/−1) unsettled.", "These numbers aren't settled, and are only for information. The charges that came out stable are +2, +1, 0, −1, −2 and −3. With the Fermi level at the valence-band top, the formation energy came out at 1.25 eV at a charge of +2, 1.99 eV at +1, 2.78 eV at 0 and 17.57 eV at −4. Counted from the valence-band top, the runs put the level (+2/+1) at 0.73 eV, the level (+1/0) at 0.80 eV and the level (0/−1) at 1.24 eV.", "O₂ is taken as no richer than at 1000 K and 1 bar, and all else is at 0 K. With the Fermi level less than 2.58 eV below the conduction-band bottom its energy is below zero, so it would form until it had pushed the Fermi level back.", "The level (−2/−3) lies inside r²SCAN's own conduction band, and would leave the gap if it moved with that edge to HSE06's. By this method, the last electron at a charge of −3 is bound hardly more deeply, if at all, than one that traps itself in the perfect crystal, which gains 0.57 eV with its self-interaction avoided. So it may belong or pass to the host, and that charge may not be stable. Its structure at a charge of +2 isn't described here, and may differ by bonds that are broken or made. Only the nearest neighbours are listed, so longer bonds may be left out. HSE06 often makes so wide a gap too narrow, by a few tenths of an eV or, in the widest, by over 2 eV, so levels may lie further from one edge or both than is given, and one just inside the true gap may be missed. The edges' error also passes into the formation energies of charged states, and of those with a shallow or localised carrier."]}, "run_times": {"this_property": ["Our DFT code, r²SCAN single point, 9 runs: from 5 s (12 atoms, 75 k-points) to 2.8 min (96 atoms, 1 k-point, spin-polarised, charged cell) on 4 vCPUs (Intel Xeon), summing to 12 min.", "Our DFT code, HSE06 single point with band energies (12 atoms, 75 k-points, bands at 4 k-points): 84 s on 16 vCPUs (AMD EPYC).", "Our DFT code, r²SCAN single point with band energies (12 atoms, 147 k-points, bands at 4 k-points): 6 s on 4 vCPUs (Intel Xeon 6975P-C).", "Our DFT code, r²SCAN DFPT Γ-point phonons, permittivity and Born charges with their ground state (12 atoms, 75 k-points, further k-points of its own for the field's response): 13 s on 16 vCPUs (AMD EPYC).", "pydefect, finite-size charge corrections, 42 runs: 2 to 4 s each on 4 vCPUs, summing to 2.0 min.", "Our DFT code, r²SCAN relaxation of a supercell's atoms, to compare its spins, 2 runs (96 atoms, 1 k-point): 2.4 min (3 steps) and 6.8 min (spin-polarised, 7 steps) on 4 vCPUs.", "Its runs, timed or not, include those on the perfect crystal, and any on an element, but not those behind its hull of competing phases."]}}